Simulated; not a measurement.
{"fragment": "Ni(CO)3", "formula": "NiC3O3", "face": "Ni₂Al₃(10-11)", "about": "Part of a network of reactions for the thermal atomic layer deposition of Ni2Al3 on itself. The slab was cut from the crystal at rev-vdW-DF2's lattice (a = 4.023, c = 4.895 Å), and is 8.5 Å thick, with its lowest 56% of atoms held and Al outermost. In rev-vdW-DF2 it had the lowest surface energy of 27 endings of 9 low-index faces that aren't polar, each in its smallest cell, at chemical potentials midway between those of the film's equilibria with its two neighbouring solids. In rev-vdW-DF2's tests of this slab with Cl, CO and an adatom, a finer k-mesh than the energies' moved an energy of adsorption by up to 0.01 eV (0.9%), a wider cell (where the site was the same) by 0.01 eV (0.9%), and more held layers by 0.04 eV (2.9%), where the percentages are of those energies' mean size.", "method": "Plane-wave PAW DFT. rev-vdW-DF2 made the structures and vibrations, from starts that learned potentials proposed, and r²SCAN+rVV10, optB88-vdW and RPBE are single points on those structures. optB88-vdW is close kin to rev-vdW-DF2, so their agreement shows little, and RPBE has no dispersion, so it binds large fragments too weakly. A star marks what is adsorbed. Each fragment is alone in its cell on a clean face, where a film that grows is crowded and rough. Energies are electronic, with no zero-point energy unless they say so. The slab is Al60Ni30, with its lowest 50 atoms held, in a cell of 1.21 nm² by 27.5 Å, with a dipole correction. Its k-mesh is 2×2 shifted for structures and 3×3 for energies, which are extrapolated from a Gaussian smearing of 0.2 eV. Each energy had a search for lower electronic states. rev-vdW-DF2's also tested for a magnet, and the other methods have spin only where it found one. Free molecules and solids were relaxed in rev-vdW-DF2 too, in cells and meshes of their own, and each method has one cutoff for them and the slab. Atoms count as bonded within 1.22 times the sum of their covalent radii plus 0.1 Å, and hollows of different stacking aren't told apart. Wavenumbers are with the slab held still, so by the reduced mass the stretch of a bond to one of its atoms is too low, by up to about half where that atom is much the lighter.", "search": "The learned potential PET-MAD relaxed 112 starts, which were made by docking it at random sites. It then tried 96 changes to the lowest. Another learned potential relaxed 144 more starts. DFT relaxed 6 of the proposed structures.", "known_errors": ["Against 9 binding energies of H, O and small molecules on Ru, Rh and Ir, derived from measurements, the mean absolute error was 0.33 eV (29% of the mean size) in rev-vdW-DF2, 0.49 (43%) in r²SCAN+rVV10, 0.33 (29%) in optB88-vdW and 0.29 (25%) in RPBE. In rev-vdW-DF2, all of them were too strong. RPBE's error is mostly that of NH₃ and two alkanes, which it binds too weakly or not at all. In rev-vdW-DF2, 7 differences between them of over 0.2 eV (0.61 on average) were 25% off, and 100% had the right sign. So rev-vdW-DF2 missed our pass mark (0.2 eV and 25%, with differences under 50% off and 85% right in sign). Trends between faces are barely tested. No measured case had a halogen, a precursor or a large ligand, or was on Mo or a compound.", "In all 26 whole reactions that were checked against tabulated enthalpies (of metal halides, carbonyls and RuO₄), all four methods put the way from the gaseous precursor to the film too far uphill, by a mean 1.6 to 1.9 eV a molecule (47% to 57% of the mean size). Their spread doesn't show this error, and how it's shared among the steps is unknown.", "A random 75 early fragments were searched again, about three times as hard and from another seed. In rev-vdW-DF2 that found a state over 0.1 eV lower (3% of a mean formation energy) in 6 of them, by at most 0.8 eV. The larger ones among them had had about 50 to 65 starts on PET-MAD, where later ones have 112."], "first_starts_that_became_something_else_on_PET-MAD": {"Ni(CO)2* + CO*": 17, "Ni(C2)(CO)* + 2 O*": 1, "Ni(CCO)(CO)* + O*": 1, "Ni(CO)2* + C* + O*": 1}, "formation_energy_eV": {"reaction": "Ni(solid) + 3 CH4(g) + 3 H2O(g) → Ni(CO)3* + 9 H2(g)", "rev-vdW-DF2": 3.96, "r²SCAN+rVV10": 4.53, "optB88-vdW": 3.63, "RPBE": 5.05, "range": "1.42 eV, 33% of their mean size (0.90 eV without RPBE)", "signs": "agree"}, "in_rev-vdW-DF2": {"bonded": "Ni to 4 Al; C to 4 Al; O to 2 Al", "bonds_to_the_slab_Å": {"Ni1–Al(s)": [2.51, 2.52, 2.53, 2.63], "C4–Al(s)": [1.95, 1.97, 2.22, 2.36], "O5–Al(s)": [1.91, 1.95]}, "own_bonds_Å": {"Ni1–C2": 1.78, "C2–O3": 1.15, "C4–O5": 1.46, "Ni1–C6": 1.78, "C6–O7": 1.16}, "bader_charge_e": -3.63, "bader_charges_e": {"Ni1": -0.32, "C2": 0.86, "O3": -1.12, "C4": -1.37, "O5": -1.34, "C6": 0.77, "O7": -1.11}, "work_function_eV": {"clean": 3.87, "with_it": 4.36}, "largest_move_of_a_slab_atom_Å": 0.24, "wavenumbers_cm-1": "38 51 63 86 111 123 143 272 310 327 351 371 377 426 463 489 497 585 871 1948 1991", "poses_and_their_eV_above_it_on_the_structures_mesh": [["Ni to 4 Al; C to 4 Al; O to 2 Al", 0.0], ["Ni to 4 Al; C to 3 Al and 1 Ni; O to 2 Al", 0.18], ["Ni to 4 Al and 1 Ni; C to 4 Al (×2); O to 2 Al (×2)", 0.22], ["Ni to 2 Al; C to 3 Al; O to 2 Al; O to 1 Al", 0.41]], "structure_Å": "Ni1 0.00 0.00 1.52; C2 -1.36 -0.17 2.66; O3 -2.16 -0.29 3.47; C4 0.55 -2.26 0.77; O5 0.90 -3.54 1.39; C6 1.40 0.60 2.43; O7 2.23 0.89 3.19; Al(s) -1.10 -1.62 -0.09; Al(s) -1.76 1.09 0.08; Al(s) 1.72 -0.95 -0.05; Al(s) 1.04 1.95 0.09; Al(s) 2.35 -3.63 0.09; Al(s) -0.28 -4.20 0.04"}, "doubts": ["Some of these results are doubtful; see the notes after them."], "notes_on_the_results": {"doubts": ["It is 0.18 eV higher in rev-vdW-DF2 in the lowest pose found with no bond past the usual limit.", "In DFT 1 of its 6 starts didn't stay whole, and the lowest of those became Ni(CO)2* + CO*, so this minimum may be a high and short-lived one, whose energy is no guide to how strongly the face binds it."]}, "run_times": ["a search for a fragment's poses with the learned potential PET-MAD (97 atoms): 965 s on 16 vCPUs (AMD EPYC).", "relaxations with a learned potential, and not DFT (97 atoms): 42 s on one shared H100.", "rev-vdW-DF2 relaxation of a slab, 7 runs (90 to 97 atoms): 31 to 327 s each on 16 vCPUs (AMD EPYC, Intel Xeon).", "rev-vdW-DF2 single point on a slab, with a search for lower electronic states, 3 runs (90 to 97 atoms): 22 to 587 s each on 16 vCPUs (AMD EPYC, Intel Xeon).", "r²SCAN+rVV10 single point on a slab, with a search for lower electronic states, 2 runs (90 to 97 atoms): 209 to 374 s each on 16 vCPUs (Intel Xeon).", "optB88-vdW single point on a slab, with a search for lower electronic states, 2 runs (90 to 97 atoms): 108 to 123 s each on 16 vCPUs (Intel Xeon).", "RPBE single point on a slab, with a search for lower electronic states, 2 runs (90 to 97 atoms): 77 to 205 s each on 16 vCPUs (Intel Xeon).", "rev-vdW-DF2 force constants of an adsorbate by finite differences in the DFT code, 2 runs (97 atoms): 470 to 770 s each on 16 vCPUs (AMD EPYC, Intel Xeon)."]}